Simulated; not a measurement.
{"formula": "C11H11NO3", "space_group": "P-1", "property": "refractive index and optical absorption", "method": {"name": "r²SCAN+rVV10 by independent particles, moved to HSE06's gap, without excitons, local fields, phonons or spin–orbit coupling", "program": "dft", "known_error": "In our tests on three crystals of molecules or rare-gas atoms the refractive index was 6 to 9% too high, partly because their relaxed cells are denser than the measured ones."}, "notes": ["Local fields, which are strong in a molecule or a molecular ion, would lower the index most along its bonds, and can halve the birefringence, though they hardly changed a carbonate's.", "The onsets rest on HSE06's gap, which is too narrow in such crystals, and leave out excitons, which lower a real edge and so take back much of that error, or reverse it. In our two tests, that gap lay 0.3 and 0.4 eV above the measured edge of absorption.", "Coordinates of k are in the reciprocal axes of the conventional cell.", "The remaining notes are on the crystal's structure and ground state.", "In a crystal of molecules, the gap in r²SCAN+rVV10 was typically 35 to 45% narrower than by G₀W₀ in our tests."], "structure": {"cell": {"a": 5.586, "b": 8.877, "c": 10.276, "alpha": 102.25, "beta": 102.64, "gamma": 100.64}, "sites": [["C", "2i", 0.0043, 0.2407, 0.0075], ["C", "2i", 0.055, 0.4384, 0.7429], ["C", "2i", 0.0504, 0.7132, 0.1204], ["C", "2i", 0.0904, 0.1266, 0.2393], ["C", "2i", 0.1016, 0.7978, 0.4564], ["C", "2i", 0.1574, 0.9207, 0.8535], ["C", "2i", 0.1798, 0.6903, 0.3424], ["C", "2i", 0.2411, 0.2881, 0.0987], ["C", "2i", 0.2378, 0.7734, 0.2369], ["C", "2i", 0.2827, 0.2265, 0.2147], ["C", "2i", 0.3874, 0.6188, 0.4086], ["H", "2i", 0.0538, 0.1536, 0.5876], ["H", "2i", 0.044, 0.729, 0.5256], ["H", "2i", 0.1181, 0.0773, 0.3275], ["H", "2i", 0.2628, 0.8962, 0.5172], ["H", "2i", 0.3153, 0.5472, 0.4722], ["H", "2i", 0.3628, 0.9006, 0.0381], ["H", "2i", 0.3928, 0.3661, 0.078], ["H", "2i", 0.3999, 0.8701, 0.2535], ["H", "2i", 0.4529, 0.5451, 0.3315], ["H", "2i", 0.4516, 0.2862, 0.5249], ["H", "2i", 0.4714, 0.2593, 0.2838], ["O", "2i", 0.1329, 0.4126, 0.8708], ["O", "2i", 0.17, 0.5464, 0.7109], ["O", "2i", 0.3422, 0.0119, 0.838], ["N", "2i", 0.1853, 0.8604, 0.9677]], "relaxed_in": "r²SCAN+rVV10", "starting_structure": "a measured one from the Crystallography Open Database"}, "values": {"refractive_index_at_long_wavelengths": 1.78, "electronic_permittivity": 3.15, "refractive_index_at_589_nm": 1.85, "refractive_index_at_589_nm_by_polarisation": {"at 41° from b": 1.52, "at 41° from a": 1.88, "at 25° from c": 2.11}, "birefringence_at_long_wavelengths": 0.452, "birefringence_at_589_nm": 0.583, "abbe_number": 11, "onset_of_direct_absorption_at_1_per_μm_eV": 3.31, "onset_above_band_gap_eV": 0.02, "onset_of_direct_absorption_at_10_per_μm_eV": 3.32, "direct_absorption_at_589_nm_per_μm": 0, "efficiency_of_an_ideal_solar_cell_0.5_μm_thick_by_direct_absorption_percent": 2.2}, "ground_state": {"method": "r²SCAN+rVV10", "program": "dft", "energy_above_hull_meV_per_atom": 193, "magnetic_order": "none"}, "notes_on_the_results": {"notes": ["Every transition is moved up by 0.73 eV, which makes the least direct gap 3.31 eV, as in HSE06. The band gap in HSE06 is 3.29 eV, and without phonons nothing is absorbed between the two.", "The transition across r²SCAN+rVV10's least direct gap, at the zone-boundary point k = (0.5, 0, 0), is weak: its Kane energy 2|p|²/m is 0.87 eV, as a mean over polarisations. The first transition at that point whose mean Kane energy is 1 eV or more lies 0.38 eV higher. But absorption is strong just above that gap, so the transition across the least direct gap doesn't describe the edge.", "Some polarisation reaches 1 per μm at 3.31 eV, and at 4.58 eV all of them do, a spread of 1.27 eV. The first polarisation lies at 19° from c and the last at 25° from a, 75° apart.", "Up to 10 eV, the mean ε₂, smoothed by 0.1 eV, has 6 peaks, of which the lowest in energy and the most prominent are 2.6 at 3.7 eV, 2.7 at 5.3 eV, 1.6 at 6.3 eV and 1.2 at 7.2 eV."]}, "run_times": {"this_property": ["HSE06 single point with band energies (52 atoms, 24 k-points, bands at 5 k-points): 24 s on 32 vCPUs (AMD EPYC).", "r²SCAN+rVV10 single point with independent-particle optics (52 atoms, 45 k-points, 197 bands, k·p interpolation between the k-points): 38 s on 16 vCPUs (AMD EPYC).", "r²SCAN+rVV10 single point with independent-particle optics (52 atoms, 45 k-points, 1 k-point for the optics, 71 empty bands): 25 s on 16 vCPUs (AMD EPYC).", "Together these used 30 vCPU-minutes."]}}